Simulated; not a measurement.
{"formula": "CrPd6Au", "space_group": "P4/mmm", "property": "magnetocrystalline anisotropy and orbital moments", "method": {"name": "r²SCAN with spin–orbit coupling, in the projected form, by second variation, summed by tetrahedra", "program": "dft", "known_error": "On 20 ferromagnetic metals in our tests, given their measured structures and orders, it had the measured easy direction for 16 and the anisotropy constant within a factor of two for 10, but another order can reverse its sign. r²SCAN has no unique form for spins that can tilt. On 60 random magnets with small cells, in the DFT code but with smearing, older PAW data and coarser k-meshes, the spin–orbit part in its multicollinear form, which we trust less, differed from the projected form's by a median of 21%, and had the other sign for 6. In the projected form, second variation came within 10% of self-consistent runs for 56 of the 58 of those that had both."}, "notes": ["In the calculated order, spins are opposed in all of the Cr–Cr pairs at 3.93 Å and in none at 5.55 Å. The real crystal's pattern can be another.", "With so heavy an element, second variation can be a third off a self-consistent result.", "The anisotropy is for 0 K, and includes the dipolar energy. We haven't tested the orbital moments against measurements.", "The remaining notes are on the crystal's structure and ground state.", "r²SCAN can give a metal moments that are too large, or that the real one lacks, and can choose the wrong order."], "values": {"anisotropy_constant_MJ_per_m3": -1.02, "anisotropy_energy_meV_per_magnetic_atom": -0.77, "easy_plane_at_right_angles_to": "c", "direction_is_clear_of_the_k_point_error": true, "orbital_moments_μB": {"spins along c": {"Cr": 0.007}, "spins along a": {"Cr": 0.018}}}, "structure": {"cell": {"a": 3.926, "c": 7.845}, "sites": [["Cr", "1a", 0, 0, 0], ["Pd", "1c", 0.5, 0.5, 0], ["Pd", "1d", 0.5, 0.5, 0.5], ["Pd", "4i", 0, 0.5, 0.2409], ["Au", "1b", 0, 0, 0.5]], "relaxed_in": "r²SCAN", "starting_structure": "a calculated one from the Alexandria database"}, "ground_state": {"method": "r²SCAN", "program": "dft", "energy_above_hull_meV_per_atom": 0, "magnetic_order": "antiferromagnetic"}, "notes_on_the_results": {"notes": ["Spin–orbit coupling is added to the collinear state by second variation. In r²SCAN the spin moments within atomic spheres are Cr ±3.24 μB.", "The spins lie in the plane at right angles to c. Along c they cost 0.77 meV per magnetic atom more, so K = −1.02 MJ/m³, to within about 0.04 from the k-points and how they are summed.", "In meV per magnetic atom, the energy along a less that along c is made of −0.73 from spin–orbit coupling in second variation with smearing, −0.06 from removing the smearing and +0.02 from the dipolar fields between the atoms (without a sample's shape). Half the change in each element's spin–orbit energy is Cr +0.10, Pd −0.56, Au −0.28. That splits what two elements cause together equally between them, and would add up to the first part if second order were exact.", "Orbital moments are means over a site's atoms, projected on orthogonalised (Löwdin) atomic orbitals, in second variation, and positive where parallel to the atom's spin.", "The dipolar part is summed over the spin density of the run without spin–orbit coupling. It leaves out each atom's field on itself, taking an atom to be all the points that lie nearest to it.", "In its projected form, r²SCAN sees the spin density only along the direction that is being tested, so a tilt of the spins away from that direction has no exchange field.", "The finest k-mesh has 3,969 points. The directions' energies are summed on it by tetrahedra, which have no smearing but converge more slowly with the k-mesh. The density, the spin and orbital moments and the elements' shares have a Gaussian smearing of 0.1 eV. The PAW data and the cutoff, of 528 eV, are the defaults of the DFT code."]}, "run_times": {"this_property": ["r²SCAN single point (16 atoms, 147 k-points, spin-polarised): 16 s on 8 vCPUs (Intel Xeon).", "NumPy and SciPy, dipolar sum over the spin density: 6 s on 8 vCPUs (Intel Xeon).", "r²SCAN single point with force-theorem magnetic anisotropy, continued from the converged state, 2 runs (16 atoms, 147 k-points, spin-polarised): 2.9 min (1,176-point k-mesh for the non-self-consistent bands) and 6.6 min (3,969-point k-mesh for the non-self-consistent bands) on 8 vCPUs (Intel Xeon).", "Together these used 79 vCPU-minutes."]}}